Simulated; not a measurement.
{"material": "amorphous ZnSnO₃", "nominal_atomic_percent": {"O": 60.0, "Sn": 20.0, "Zn": 20.0}, "how_its_cells_were_made": "The learned potential PET-MAD-S 1.6 cooled 6 melts of about 100 atoms (starting temperature 3100 to 3600 K) at 67 to 78 K/ps, with its pressure corrected to DFT's, to 45% of their starting temperature, and then to 300 K in a few ps. VASP, in r²SCAN+rVV10 without spin, then relaxed each glass's atoms and volume at 0 K. Springs kept the hot anions from pairing. So fast a quench leaves more disorder than a real glass has, and the composition may really crystallise or unmix.", "cells": 6, "density": {"method": "The volume that VASP's r²SCAN+rVV10 gave after the learned potential's quench.", "known_error": "It was 4% from the measured density (root mean square) in 45 oxide glasses and dense films.", "g_per_cm3": 6.34}, "thermal_conductivity": {"method": "Calculated by the harmonic theory of Allen and Feldman, in r²SCAN+rVV10 without spin, by our plane-wave PAW DFT code. That relaxed each cell's atoms again at its volume, to 0.003 eV/Å, and found its force constants by perturbation theory, at 500 eV and Γ. They were interpolated to 4×4×4 wavevectors, with the long-ranged forces of the Born charges. A mode's diffusivity sums its couplings to the others by the heat flux, and we gave that sum's delta function a Gaussian's standard deviation of 0.99 to 1 meV, which is four spacings of the lower half of the modes. The modes have Bose–Einstein statistics, and the structure is frozen at every temperature. Anharmonicity, the long free paths of sound waves, any electrons' heat and a film's interfaces are left out.", "known_error": "It usually reads low, and it failed its check on films. For about 55 bulk oxide glasses at room temperature, it gave a median 0.8 of the measured value, and 0.65 to 1.1 for eight in ten. About a quarter of those were measured as diffusivities, which we multiplied by our own heat capacities. For 19 oxide and nitride films the median was 0.8 too, but that range was 0.5 to 1.6, and it predicted the changes between one laboratory's films no better than assuming none. In–Zn and In–Ga–Zn oxides read 0.45 to 0.75, and no oxide of Hf or Zr could be checked. Other temperatures are nearly unchecked, and the cold values can be much lower still, as Si₃N₄'s was at 100 K.", "numerical_tests": "In tests on three to fourteen oxide cells each, other k-points, a higher cutoff or HSE06 moved the value at 300 K by under 2%. Twice the atoms moved Al₂O₃'s by 2%, and SiO₂'s by −1 ± 8%. VASP's force constants, with our own sum, agreed within 3% in two cells.", "cautions": ["Some of these results are doubtful; see the notes after them."], "at_300_k_w_per_m_k": 0.836, "its_standard_error_over_the_cells": 0.02, "by_cell_at_300_k_w_per_m_k": {"1": 0.887, "2": 0.832, "3": 0.838, "4": 0.85, "5": 0.844, "6": 0.764}, "thermal_diffusivity_at_300_k_mm2_per_s": 0.316, "by_temperature_w_per_m_k": {"100 K": 0.465, "150 K": 0.614, "200 K": 0.716, "250 K": 0.787, "300 K": 0.836, "400 K": 0.896, "500 K": 0.928, "600 K": 0.947}, "notes_on_the_results": {"cautions": ["In cell 3, the Bragg reflections are near or over our limit for a glass, so there may be some crystalline order."]}}, "minimum_thermal_conductivity": {"method": "Cahill and Pohl's formula, for comparison, with the speeds of sound from Voigt's averages of VASP's r²SCAN+rVV10 elastic constants. For those a learned potential proposed how the ions follow a strain.", "known_error": "For about 75 oxides and nitrides, the value at 300 K was a median 1.0 times the measured one, and 0.7 to 1.6 for eight in ten. Such cells' Young's moduli average about a fifth under the measured ones, so the speeds are probably a tenth low.", "longitudinal_and_transverse_speeds_km_per_s": [5.29, 2.7], "at_300_k_w_per_m_k": 0.99, "at_high_temperature_w_per_m_k": 1.1}, "thermodynamics": {"method": "Our harmonic sums over the same r²SCAN+rVV10 modes of our DFT code, at constant volume.", "known_error": "They weren't checked against measurements. They leave out anharmonicity, expansion, the glass transition and the configurational entropy.", "heat_capacity_j_per_g_k": {"100 K": 0.184, "150 K": 0.269, "200 K": 0.334, "250 K": 0.382, "300 K": 0.417, "400 K": 0.461, "500 K": 0.485, "600 K": 0.5}, "vibrational_entropy_at_300_k_j_per_k_and_mole_of_atoms": 21.2, "zero_point_energy_mev_per_atom": 64.0}, "vibrations": {"method": "Our sums over the same harmonic r²SCAN+rVV10 modes and Allen–Feldman diffusivities of our DFT code, with the cells pooled. A participation ratio is 1 where all atoms share a mode's energy equally.", "known_error": "They weren't checked against measurements. In four cells of various glasses, VASP's wavenumbers agreed within about 5 cm⁻¹ (root mean square). So small a cell describes the lowest band poorly, and overstates a localised mode's participation ratio.", "columns": ["per cent of the modes", "their mean diffusivity in mm²/s", "per cent of the conductivity at 300 K", "their mean participation ratio at Γ", "per cent of the infrared intensity at Γ, by the Born charges of every cell"], "by_wavenumber_per_cm": {"0 to 50": [1.5, 0.926, 5.7, 0.18, 0.2], "50 to 100": [8.8, 0.457, 16.3, 0.27, 1.4], "100 to 150": [11.9, 0.406, 19.2, 0.33, 2.5], "150 to 200": [9.7, 0.397, 14.8, 0.37, 3.9], "200 to 250": [9.1, 0.317, 10.7, 0.39, 6.3], "250 to 300": [7.9, 0.242, 6.8, 0.38, 8.4], "300 to 350": [6.0, 0.182, 3.7, 0.29, 9.5], "350 to 400": [5.6, 0.193, 3.4, 0.24, 12.1], "400 to 450": [6.0, 0.221, 3.9, 0.24, 12.7], "450 to 500": [6.4, 0.253, 4.4, 0.25, 12.6], "500 to 550": [6.3, 0.255, 4.0, 0.26, 11.3], "550 to 600": [6.1, 0.241, 3.3, 0.24, 6.8], "600 to 650": [5.6, 0.198, 2.2, 0.2, 5.6], "650 to 700": [4.4, 0.145, 1.2, 0.15, 3.5], "700 to 750": [3.1, 0.083, 0.4, 0.08, 2.1], "750 to 800": [1.2, 0.033, 0.1, 0.04, 0.9], "800 to 850": [0.2, 0.009, 0.0, 0.02, 0.1], "850 to 900": [0.1, 0.014, 0.0, 0.01, 0.2]}}, "dielectric_response": {"method": "Perturbation theory in r²SCAN+rVV10 by our DFT code, on a shifted 2×2×2 mesh, with the ions' part from the harmonic modes at Γ. One soft mode can dominate that part in a cell, so these are medians over every cell.", "known_error": "These weren't themselves checked against measurements. In 356 oxide cells both constants were a median 2% above those of a method in VASP, whose static constant erred by about 25% against measured oxides. That one was 1.6 to 1.8 times too high for five of nine films with much La or Zr, and only 0.4 to 0.6 of the four highest measured constants, those of Nb₂O₅, SrTa₂O₆, LaLuO₃ and a bismuth borate.", "electronic_dielectric_constant": 4.34, "static_dielectric_constant": 15.9, "mean_born_charges_e": {"O": -2.08, "Sn": 4.04, "Zn": 2.2}}, "run_times": ["r²SCAN+rVV10 relaxation, perturbation theory with a field and Allen–Feldman sums in our DFT code, 6 runs (100 atoms): 583 to 837 s each on 16 vCPUs (AMD EPYC)."]}